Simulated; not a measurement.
{"formula": "La2MgIr2", "space_group": "C2/c", "property": "orbital make-up of the electronic states", "method": {"name": "r²SCAN, with Löwdin's projections of the states", "program": "our DFT code", "known_error": "In our tests on 61 crystals, our DFT code and VASP agreed within 0.05 eV on a centre and 1 point on a share nine times in ten, but another choice of orbitals often changes a share by 10 to 60% of itself, and typically moves a centre by 0.1 eV, or by 0.3 for an early metal's d and 0.7 for a metal's p."}, "notes": ["Our DFT code projects the states on free atoms' orbitals, made orthogonal by Löwdin's method, and our own script averages over energy, so counts and shares are approximate.", "A shell's centre is the mean energy of the middle 80% of its filled states, over all its element's atoms, and its marks are the means around their 10% and 90% points. Its count includes its share of the bonds, so a formally empty shell has one too.", "Energies are from the Fermi level, and states are counted down to −12 eV, or −17 for La 5d. A shell may have gaps between its marks, so its centre is a mean and needn't be a level. Weight in a distant band can pull a mark far out, and the centre too.", "Densities of states are of both spins, and are converged to about 5%, except beside narrow peaks and in dips. Those at the Fermi level are averaged over about 0.1 eV, so beside a steep edge they take in its tail.", "The rest of the states lies in shells that aren't named, such as most elements' outer s, or in no orbital, as between the atoms. Most metals' empty p shells aren't projected on, so their neighbours' counts and shares take in part of that weight.", "The d shell of La is wide enough to take in part of the neighbours' states, so its weight in the filled states and at the Fermi level can be too high.", "The f shell of La is empty in the free atom, so its count is mixed in from other states, and its weight in the filled states and at the Fermi level depends much on the projection.", "These states are calculated without spin–orbit coupling, which would split Ir 5d."], "structure": {"cell": {"a": 10.397, "b": 5.696, "c": 8.345, "beta": 108.73}, "sites": [["La", "8f", 0.1465, 0.1491, 0.148], ["Mg", "4e", 0, 0.6141, 0.25], ["Ir", "8f", 0.1392, 0.3446, 0.5227]], "relaxed_in": "r²SCAN", "starting_structure": "a calculated one from the Alexandria database"}, "values": {"filled_shells": {"La 5d": {"electrons_per_atom": 2.3, "centre_eV": -2.54, "lower_mark_eV": -4.4, "upper_mark_eV": -0.4}, "La 4f": {"electrons_per_atom": 0.2, "centre_eV": -2.05, "lower_mark_eV": -3.4, "upper_mark_eV": -0.5}, "Ir 5d": {"electrons_per_atom": 8.1, "centre_eV": -2.54, "lower_mark_eV": -3.7, "upper_mark_eV": -1.3}}, "states_at_the_fermi_level_per_eV_per_atom": 0.39, "mean_states_per_eV_per_atom_in_ranges_from_the_fermi_level": {"−1.5 to 0 eV": 0.63, "−0.3 to 0 eV": 0.51, "0 to 0.3 eV": 0.53, "0 to 1.5 eV": 0.79}, "shares_at_the_fermi_level_percent": {"La 5d": 45, "Ir 5d": 22, "La 4f": 4, "the rest": 28}, "states_at_the_fermi_level_per_eV_per_atom_of_its_element": {"La 5d": 0.44, "La 4f": 0.044, "Ir 5d": 0.22}}, "ground_state": {"method": "r²SCAN", "program": "our DFT code", "energy_above_hull_meV_per_atom": 29, "magnetic_order": "none"}, "notes_on_the_results": {"notes": ["Within 1.5 eV of the Fermi level the density of states, per eV and atom and averaged over about 0.1 eV, is highest (1.26) at −1.40 eV. Within 1.5 eV of the Fermi level it is lowest (0.39) at +0.05 eV."]}, "run_times": {"this_property": ["Our DFT code, r²SCAN single point with density of states (10 atoms, 245 k-points, 1,521-point k-mesh for the density of states): 43 s on 16 vCPUs (AMD EPYC)."]}}